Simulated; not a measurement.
{"formula": "CaVO3", "space_group": "C2/c", "property": "orbital make-up of the electronic states", "method": {"name": "r²SCAN+U (U = 1 eV on V), with Löwdin's projections of the states", "program": "our DFT code", "known_error": "In our tests on eleven compounds of Cr to Ni, VASP's U, which acts on other orbitals than our DFT code's, gave the d states 1 to 9 points more of the valence edge, in one made the lowest empty state another band's, and moved the d states' centre up by up to 0.4 eV and the anion's p down by up to 0.6 in the five where those were compared, while another choice of orbitals often changes a share by 10 to 60% of itself."}, "notes": ["Our DFT code projects the states on free atoms' orbitals, made orthogonal by Löwdin's method, and our own script averages over energy, so counts and shares are approximate.", "A shell's centre is the mean energy of the middle 80% of its filled states, over all its element's atoms, and its marks are the means around their 10% and 90% points. Its count includes its share of the bonds, so a formally empty shell has one too.", "What a shell has below the lowest energy that is counted, as in the 2s bands of N, O and F, is left out, so its count can be short.", "Energies are from the valence-band top, and states are counted down to −12 eV. A shell may have gaps between its marks, so its centre is a mean and needn't be a level. Weight in a distant band can pull a mark far out, and the centre too.", "The U lowers the filled states of the shell that it acts on and raises the empty ones, so these figures depend on its size.", "The shares of the highest filled and the lowest empty state are means over any states that are degenerate with them. Those within 0.3 eV can differ, since a flatter band nearby can outweigh that state.", "The rest of the states lies in shells that aren't named, such as most elements' outer s, or in no orbital, as between the atoms. Most metals' empty p shells aren't projected on, so their neighbours' counts and shares take in part of that weight.", "The empty d shell of Ca is projected on for the shares, and not for the counts.", "The d shell of Ca is wide enough to take in part of the neighbours' states, so its weight in the filled states can be too high.", "The remaining notes are on the crystal's structure and ground state.", "r²SCAN+U can choose the wrong magnetic order, or give one to a crystal that really has none.", "A U can give moments to a compound with one d electron that really has none, as it does the metal SrVO₃, and VO₂, whose ions really pair.", "With a U, an order of the d orbitals can distort a crystal far more than it really does."], "caution": "The crystal's structure or ground state is in some doubt; see the notes after the results.", "structure": {"cell": {"a": 9.351, "b": 5.31, "c": 5.215, "beta": 123.67}, "sites": [["Ca", "4e", 0, 0.2411, 0.25], ["V", "4c", 0.25, 0.25, 0], ["O", "4e", 0, 0.791, 0.25], ["O", "8f", 0.2335, 0.4425, 0.6896]], "relaxed_in": "r²SCAN+U (U = 1 eV on V)", "starting_structure": "a calculated one from the Open Quantum Materials Database"}, "values": {"filled_shells": {"V 3d": {"electrons_per_atom": 3.0, "centre_eV": -3.8, "lower_mark_eV": -6.0, "upper_mark_eV": -0.1}, "O 2p": {"electrons_per_atom": 5.1, "centre_eV": -3.73, "lower_mark_eV": -5.8, "upper_mark_eV": -1.9}}, "shares_within_0.3_eV_of_the_valence_band_top_percent": {"V 3d": 68, "O 2p": 29, "Ca 3d": 2, "the rest": 2}, "shares_within_0.3_eV_of_the_conduction_band_bottom_percent": {"V 3d": 87, "O 2p": 11, "Ca 3d": 1}, "shares_of_the_highest_filled_state_percent": {"V 3d": 66, "O 2p": 30, "Ca 3d": 2, "the rest": 2}, "shares_of_the_lowest_empty_state_percent": {"V 3d": 93, "O 2p": 6, "Ca 3d": 1}}, "ground_state": {"method": "r²SCAN+U", "program": "our DFT code", "energy_above_hull_meV_per_atom": 11, "magnetic_order": "antiferromagnetic"}, "notes_on_the_results": {"notes": ["The remaining notes are on the crystal's structure and ground state.", "The starting structure has space group R-3c with 10 atoms in the primitive cell.", "The crystal lies 11 meV per atom above another structure of this formula, one from the Materials Project in space group P2_1/c.", "The electrons with a U may settle in several states, and this is the lowest that a search found in this cell.", "The search for the ground state also went on from the structure and moments of another calculation of this crystal, which had ended lower than its usual starts, and whose times aren't counted here. That calculation began from its own structure, in space group C2/c, which may have been a measured one."]}, "run_times": {"this_property": ["Our DFT code, r²SCAN+U single point with density of states, 2 runs (20 atoms, 144 k-points, 847-point k-mesh for the density of states, spin-polarised): 52 to 55 s each on 16 vCPUs (Intel Xeon).", "Of these, the runs added for the analysis of the shells (methods run: r²SCAN+U) used 14 vCPU-minutes.", "Of these, the runs added for the analysis of the band edges (methods run: r²SCAN+U) used 15 vCPU-minutes.", "A calculation may also rest on runs that weren't added for it."]}}